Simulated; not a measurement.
{"material": "amorphous Si₅₀Ca₂₇Al₂₃ oxide", "nominal_atomic_percent": {"Al": 8.8, "Ca": 10.33, "O": 61.76, "Si": 19.12}, "how_its_cells_were_made": "The learned potential PET-MAD-S 1.6 cooled 6 melts of about 99 atoms (starting temperature 3700 to 4300 K) at 81 to 95 K/ps, with its pressure corrected to DFT's, to 45% of their starting temperature, and then to 300 K in a few ps. VASP, in r²SCAN+rVV10 without spin, then relaxed each glass's atoms and volume at 0 K. Springs kept the hot anions from pairing. So fast a quench leaves more disorder than a real glass has, and the composition may really crystallise or unmix.", "cell": "Number 5 of 6. One cell's values scatter about the glass's.", "atoms_in_the_cell": {"Al": 10, "Ca": 10, "O": 63, "Si": 19}, "structure": {"method": "A learned potential's quench, last relaxed in r²SCAN+rVV10 by our DFT code.", "cubic_cell_side_angstrom": 11.139, "positions_angstrom": {"Al": [[6.38, 9.87, 2.31], [5.41, 5.27, 2.82], [5.49, 2.42, 6.86], [5.52, 8.86, 7.82], [3.23, 2.07, 9.27], [6.04, 6.55, 9.19], [10.59, 2.99, 3.4], [4.33, 6.53, 5.03], [1.17, 0.01, 9.98], [5.3, 10.76, 5.42]], "Ca": [[7.0, 0.9, 8.8], [8.6, 1.26, 5.91], [10.47, 9.07, 5.92], [2.36, 3.11, 1.48], [0.04, 7.6, 8.9], [7.69, 7.0, 1.38], [9.95, 3.67, 10.25], [2.38, 10.27, 6.96], [4.37, 11.06, 0.2], [5.7, 3.32, 10.58]], "O": [[6.05, 9.85, 9.17], [9.02, 10.57, 4.69], [2.08, 8.39, 8.2], [2.49, 4.97, 11.07], [4.26, 3.18, 5.98], [1.27, 0.44, 4.21], [9.34, 4.41, 7.73], [6.38, 9.93, 4.29], [6.72, 0.45, 2.27], [10.68, 6.73, 6.96], [3.38, 6.89, 6.38], [10.52, 4.89, 5.22], [0.66, 4.26, 3.14], [2.61, 5.85, 8.64], [2.62, 0.36, 2.14], [3.68, 2.1, 10.99], [2.02, 3.33, 9.08], [0.26, 5.31, 9.74], [1.54, 8.98, 5.22], [2.93, 2.47, 3.73], [5.97, 7.02, 5.16], [3.46, 7.66, 3.73], [7.91, 8.91, 2.71], [8.21, 5.86, 6.08], [4.64, 9.72, 6.65], [4.59, 9.47, 2.14], [2.03, 4.6, 5.31], [6.42, 1.05, 10.91], [2.05, 10.2, 0.11], [4.88, 2.23, 8.53], [8.92, 3.27, 3.15], [0.03, 2.16, 1.97], [6.15, 0.86, 6.29], [0.2, 1.33, 10.73], [5.57, 7.02, 2.34], [3.44, 7.18, 1.01], [8.51, 9.94, 10.06], [10.58, 2.1, 4.95], [4.38, 5.08, 4.14], [1.89, 2.1, 6.07], [5.06, 5.71, 10.45], [2.5, 0.5, 8.95], [7.14, 7.55, 10.18], [4.59, 7.55, 8.61], [8.92, 4.83, 0.85], [0.25, 0.05, 6.58], [8.28, 8.24, 5.27], [7.16, 3.05, 6.94], [1.0, 6.74, 3.98], [4.41, 4.62, 1.49], [8.98, 0.37, 8.02], [7.9, 3.08, 9.45], [11.04, 10.13, 9.41], [6.83, 7.74, 7.49], [1.66, 8.94, 2.53], [11.12, 10.72, 1.6], [8.97, 1.09, 0.85], [7.12, 2.9, 1.31], [9.53, 8.87, 7.89], [3.89, 0.14, 4.57], [6.73, 5.16, 8.47], [7.12, 5.1, 2.66], [6.5, 9.46, 0.58]], "Si": [[7.09, 9.19, 10.27], [9.75, 5.52, 6.54], [2.85, 3.19, 5.28], [8.12, 4.03, 2.0], [3.1, 7.19, 7.91], [9.54, 10.19, 8.76], [7.97, 9.46, 4.25], [1.55, 10.29, 1.64], [1.85, 8.13, 3.95], [7.29, 7.17, 6.03], [10.59, 1.01, 1.01], [0.79, 5.19, 4.45], [0.63, 1.17, 5.54], [3.87, 5.71, 0.4], [7.35, 1.29, 1.07], [4.24, 7.91, 2.24], [1.77, 4.83, 9.56], [2.75, 0.82, 3.71], [7.77, 3.99, 8.11]]}}, "density": {"method": "The volume that VASP's r²SCAN+rVV10 gave after the learned potential's quench.", "known_error": "It was 4% from the measured density (root mean square) in 45 oxide glasses and dense films.", "g_per_cm3": 2.66}, "thermal_conductivity": {"method": "Calculated by the harmonic theory of Allen and Feldman, in r²SCAN+rVV10 without spin, by our plane-wave PAW DFT code. That relaxed the cell's atoms again at its volume, to 0.003 eV/Å, and found its force constants by perturbation theory, at 500 eV and Γ. They were interpolated to 4×4×4 wavevectors, with the long-ranged forces of the Born charges. A mode's diffusivity sums its couplings to the others by the heat flux, and we gave that sum's delta function a Gaussian's standard deviation of 1.3 meV, which is four spacings of the lower half of the modes. The modes have Bose–Einstein statistics, and the structure is frozen at every temperature. Anharmonicity, the long free paths of sound waves, any electrons' heat and a film's interfaces are left out.", "known_error": "It usually reads low, and it failed its check on films. For about 55 bulk oxide glasses at room temperature, it gave a median 0.8 of the measured value, and 0.65 to 1.1 for eight in ten. About a quarter of those were measured as diffusivities, which we multiplied by our own heat capacities. For 19 oxide and nitride films the median was 0.8 too, but that range was 0.5 to 1.6, and it predicted the changes between one laboratory's films no better than assuming none. In–Zn and In–Ga–Zn oxides read 0.45 to 0.75, and no oxide of Hf or Zr could be checked. Other temperatures are nearly unchecked, and the cold values can be much lower still, as Si₃N₄'s was at 100 K.", "at_300_k_w_per_m_k": 0.883, "along_x_y_and_z_at_300_k_w_per_m_k": [0.907, 0.892, 0.849], "by_temperature_w_per_m_k": {"100 K": 0.454, "150 K": 0.626, "200 K": 0.742, "250 K": 0.823, "300 K": 0.883, "400 K": 0.961, "500 K": 1.01, "600 K": 1.04}}, "dielectric_response": {"method": "Perturbation theory in r²SCAN+rVV10 by our DFT code, on a shifted 2×2×2 mesh, with the ions' part from the harmonic modes at Γ. One soft mode can dominate that part in a cell.", "known_error": "These weren't themselves checked against measurements. In 356 oxide cells both constants were a median 2% above those of a method in VASP, whose static constant erred by about 25% against measured oxides. That one was 1.6 to 1.8 times too high for five of nine films with much La or Zr, and only 0.4 to 0.6 of the four highest measured constants, those of Nb₂O₅, SrTa₂O₆, LaLuO₃ and a bismuth borate.", "electronic_dielectric_constant": 2.51, "static_dielectric_constant": 7.31, "mean_born_charges_e": {"Al": 2.64, "Ca": 2.33, "O": -1.73, "Si": 3.11}}, "run_times": ["r²SCAN+rVV10 relaxation, perturbation theory with a field and Allen–Feldman sums in our DFT code (102 atoms): 419 s on 16 vCPUs (AMD EPYC)."]}